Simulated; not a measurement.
{"formula": "GaP", "space_group": "F-43m", "property": "a dopant's or impurity's charge states, levels and formation energy", "of": {"defect": "Rh on Ga's site"}, "series": ["Guests on Ga's site in GaP (F-43m)", "Rh on Ga's site in different crystals"], "results": {"r²SCAN": {"method": {"name": "r²SCAN supercell at one k-point, searched from several starting structures in PBEsol, with more supplied afterwards, corrected for its size, and set against HSE06's band edges, with the energies of the states that are stable or nearly so from a larger supercell of 128 atoms", "program": "VASP 6.6.1 for the supercells and the alignment of the band edges, and our DFT code for the host's permittivities, gap in HSE06 and competing phases, with our own scripts for the search, the relaxations and the size correction", "known_error": "As it's run here, against 33 measured levels of 4d and 5d metals on a site (21 in Si or Ge), this method was 0.18 eV off on average, or 14% of the gap (35% at worst), and mostly too high, where guessing mid-gap is 26% off. Any that it didn't find in the gap (5) count as at its edge. That passed our mark. The tests of the method as it's run here weren't blind: the calculation, and our rules for which values count, were refined after results on those cases had been seen, though nothing was fitted to them. Formation energies were checked only for 8 interstitial 3d metals in Si, and were 0.43 eV (16%) from measured ones on average, and mostly too low.", "formation_energies": "They are VASP's, all lowered by 0.01 eV, which is our DFT code's difference from it on single points at a charge of 0, each with its own elements. That is because VASP's PAW files here are lighter."}, "values": {"host_band_gap_in_HSE06_eV": 2.26, "stable_charges": [2, 1, 0, -1, -2], "transition_levels": [{"charges": "+2/+1", "above_valence_band_eV": 0.07, "below_conduction_band_eV": 2.19}, {"charges": "+1/0", "above_valence_band_eV": 0.53, "below_conduction_band_eV": 1.73}, {"charges": "0/-1", "above_valence_band_eV": 1.18, "below_conduction_band_eV": 1.08}, {"charges": "-1/-2", "above_valence_band_eV": 1.75, "below_conduction_band_eV": 0.51}], "formation_energy_with_fermi_level_at_valence_band_top_eV": {"+2": 1.52, "+1": 1.6, "0": 2.13, "-1": 3.31, "-2": 5.07, "-3": 7.56}, "formation_energy_with_fermi_level_in_mid_gap_eV": 2.13, "growth_for_these_energies": {"favours_the_defect": "most", "chemical_potentials_from_elements_at_0_K_eV": {"Rh": -1.01, "Ga": -0.45}, "in_equilibrium_with": ["solid RhGa from the Materials Project", "solid RhP₂ from the Materials Project"]}, "unpaired_electrons": {"+2": 0, "+1": 1, "0": 0, "-1": 3, "-2": null}, "capture_of_a_carrier": {"charge_before": 1, "captures": "electron", "zero_phonon_line_eV": 1.73, "relaxation_energy_eV": 0.3, "mean_phonon_energy_meV": 27, "huang_rhys_factor": 10.9, "classical_barrier_to_nonradiative_capture_eV": 1.73, "emission_peak_if_radiative_eV": 1.43, "emission_width_at_300_K_eV": 0.3}}, "bader_charges": {"method": "Bader's partition of r²SCAN's density in our DFT code, on VASP's structures and spins, in units of e. They are usually much smaller than formal charges.", "by_the_cell's_charge": {"+2": {"guest": 0.03, "atom_that_it_replaces": 0.92, "nearest_neighbours": [{"element": "P", "count": 4, "mean_charge": -0.56, "in_the_perfect_crystal": -0.92}]}, "+1": {"guest": 0.03, "atom_that_it_replaces": 0.92, "nearest_neighbours": [{"element": "P", "count": 4, "mean_charge": -0.62, "in_the_perfect_crystal": -0.92}]}, "0": {"guest": -0.03, "atom_that_it_replaces": 0.92, "nearest_neighbours": [{"element": "P", "count": 4, "mean_charge": -0.65, "in_the_perfect_crystal": -0.92}]}, "−1": {"guest": 0.02, "atom_that_it_replaces": 0.92, "nearest_neighbours": [{"element": "P", "count": 4, "mean_charge": -0.75, "in_the_perfect_crystal": -0.92}]}, "−2": {"guest": -0.12, "atom_that_it_replaces": 0.92, "nearest_neighbours": [{"element": "P", "count": 4, "mean_charge": -0.75, "in_the_perfect_crystal": -0.92}]}}}, "second_code": {"method": "Our DFT code repeated the stable states in r²SCAN as single points on VASP's structures and spins, with its own PAW files and its own energies of the elements. It then searched each for a lower electronic state, with the spin free and the atoms held. The structures, the band edges, any change in a larger supercell and any hydrogen-like estimate are taken from the first calculation, so those aren't checked.", "levels_above_valence_band": {"(+2/+1)": {"VASP_eV": 0.07, "dft_eV": 0.08, "difference_as_percent_of_the_gap": 0.4}, "(+1/0)": {"VASP_eV": 0.53, "dft_eV": 0.53, "difference_as_percent_of_the_gap": 0.0}, "(0/−1)": {"VASP_eV": 1.18, "dft_eV": 1.18, "difference_as_percent_of_the_gap": -0.4}, "(−1/−2)": {"VASP_eV": 1.75, "dft_eV": 1.73, "difference_as_percent_of_the_gap": -0.9}}, "formation_energy_from_the_elements_in_mid_gap": {"VASP_eV": 1.58, "dft_eV": 1.57, "difference_as_percent": -0.8}, "search_by_charge": {"+2": "It found no state more than 0.05 eV lower.", "+1": "It found no state more than 0.05 eV lower.", "0": "It found no state more than 0.05 eV lower.", "−1": "It found no state more than 0.05 eV lower.", "−2": "It found no state more than 0.05 eV lower."}}, "g0w0": {"method": "Our DFT code ran G₀W₀ from r²SCAN, without spin–orbit coupling, on the host's own cell, with a k-mesh of 4×4×4, and on the defect's closed shells, with the supercell's 54 sites and one k-point. A closed shell's quasiparticle gives the level with the atoms held, and our own code corrects that for the cell's size, taking its charge as a point. VASP's energy of the relaxation that follows is added where an electron leaves, and subtracted where one arrives. A level that takes several electrons at once is the mean of its steps. These levels weren't converged in the cell's size or checked against measurements, and a d or f level can depend strongly on the functional from which G₀W₀ starts.", "host's_gap_eV": 2.4, "levels": {"(+2/+1)": {"r²SCAN's_level_as_percent_of_HSE06's_gap": 3, "G₀W₀'s_level_above_its_valence_band_eV": 0.09, "as_percent_of_its_gap": 4, "steps": [{"from_charge": 2, "to_charge": 1, "G₀W₀'s_level_with_the_atoms_held_eV": 0.15, "r²SCAN's_relaxation_energy_eV": 0.21, "change_in_a_larger_supercell_eV": 0.16}]}, "(+1/0)": {"r²SCAN's_level_as_percent_of_HSE06's_gap": 24, "G₀W₀'s_level_above_its_valence_band_eV": 0.67, "as_percent_of_its_gap": 28, "steps": [{"from_charge": 0, "to_charge": 1, "G₀W₀'s_level_with_the_atoms_held_eV": 0.28, "r²SCAN's_relaxation_energy_eV": 0.26, "change_in_a_larger_supercell_eV": 0.12}]}}}}, "HSE06": {"method": {"name": "HSE06 supercell at one k-point, with the atoms relaxed from where r²SCAN left them after a search in PBEsol, and from the structures that were supplied afterwards, and corrected for its size, with r²SCAN's changes of energy in a larger supercell of 128 atoms", "program": "Our DFT code, after the semilocal runs in VASP 6.6.1, with our own scripts for the search, the relaxations and the size correction", "known_error": "As it's run here, against 33 measured levels of 4d and 5d metals on a site (21 in Si or Ge), this method was 0.12 eV off on average, or 10% of the gap (32% at worst), and mostly too high, where guessing mid-gap is 26% off. Any that it didn't find in the gap (6) count as at its edge. That passed our mark. The tests of the method as it's run here weren't blind: the calculation, and our rules for which values count, were refined after results on those cases had been seen, though nothing was fitted to them."}, "values": {"host_band_gap_eV": 2.26, "stable_charges": [1, 0, -1, -2], "transition_levels": [{"charges": "+1/0", "above_valence_band_eV": 0.4, "below_conduction_band_eV": 1.86}, {"charges": "0/-1", "above_valence_band_eV": 1.08, "below_conduction_band_eV": 1.18}, {"charges": "-1/-2", "above_valence_band_eV": 1.74, "below_conduction_band_eV": 0.52}]}, "second_code": {"method": "For a random sample, VASP repeated this study in HSE06 with its own PAW files, from the same structures of r²SCAN's and those that were supplied, which it relaxed. It shares the host's gap, the step from the supercell's k-point to the valence-band top, the permittivity and r²SCAN's changes in a larger supercell. It tried only the spins that those structures had, and made no search for a lower state.", "levels_above_valence_band": {"(+1/0)": {"dft_eV": 0.41, "VASP_eV": 0.41, "difference_as_percent_of_the_gap": 0.2}, "(0/−1)": {"dft_eV": 1.08, "VASP_eV": 1.09, "difference_as_percent_of_the_gap": 0.3}, "(−1/−2)": {"dft_eV": 1.74, "VASP_eV": 1.75, "difference_as_percent_of_the_gap": 0.3}}, "formation_energy_from_the_elements_in_mid_gap": {"dft_eV": 1.37, "VASP_eV": 1.36, "difference_as_percent": -0.7}}}, "DD-RSH-CAM": {"method": {"name": "DD-RSH-CAM supercell at one k-point, with the atoms relaxed from where r²SCAN left them after a search in PBEsol, and from the structures that were supplied afterwards, and corrected for its size, with r²SCAN's changes of energy in a larger supercell of 128 atoms", "program": "Our DFT code, after the semilocal runs in VASP 6.6.1, with our own scripts for the search, the relaxations and the size correction", "known_error": "As it's run here, against 31 measured levels of 4d and 5d metals on a site (21 in Si or Ge), this method was 0.17 eV off on average, or 13% of the gap (32% at worst), and mostly too high, where guessing mid-gap is 25% off. Any that it didn't find in the gap (6) count as at its edge. That passed our mark. It gave no value for 2 more. The tests of the method as it's run here weren't blind: the calculation, and our rules for which values count, were refined after results on those cases had been seen, though nothing was fitted to them."}, "values": {"host_band_gap_eV": 2.31, "stable_charges": [2, 1, 0, -1, -2], "transition_levels": [{"charges": "+2/+1", "above_valence_band_eV": 0.02, "below_conduction_band_eV": 2.3}, {"charges": "+1/0", "above_valence_band_eV": 0.47, "below_conduction_band_eV": 1.85}, {"charges": "0/-1", "above_valence_band_eV": 1.04, "below_conduction_band_eV": 1.27}, {"charges": "-1/-2", "above_valence_band_eV": 1.87, "below_conduction_band_eV": 0.44}], "capture_of_a_carrier": {"charge_before": 1, "captures": "electron", "zero_phonon_line_eV": 1.85, "relaxation_energy_eV": 0.33, "mean_phonon_energy_meV": 26, "huang_rhys_factor": 12.7, "classical_barrier_to_nonradiative_capture_eV": 1.78, "emission_peak_if_radiative_eV": 1.52, "emission_width_at_300_K_eV": 0.32}}, "second_code": {"method": "For a random sample, VASP repeated this study in DD-RSH-CAM with its own PAW files, from the same structures of r²SCAN's and those that were supplied, which it relaxed. It shares the host's gap, the step from the supercell's k-point to the valence-band top, the permittivity and r²SCAN's changes in a larger supercell. It tried only the spins that those structures had, and made no search for a lower state."}}}, "formation_energy_from_the_elements_in_mid_gap": {"about": "The guest comes from its element at 0 K, and any atom that it replaces returns to its own, so no compound limits their chemical potentials. The Fermi level is in the middle of HSE06's gap, and each method has its own lowest charge there. The elements have r²SCAN's structures and magnetic orders in each method, but for weak moments and moves worth under 0.05 eV, and any change that r²SCAN found in a larger supercell is added in each. Unless it's noted otherwise, the r²SCAN and rev-vdW-DF2 values are VASP's, shifted by our DFT code's difference from it on single points in r²SCAN. The HSE06 value comes from the same code and supercells as its levels, with no dispersion forces. The rev-vdW-DF2 value comes from single points in VASP on r²SCAN's structures and spins, at each charge within 0.5 eV of the lowest in r²SCAN. HSE06's and rev-vdW-DF2's formation energies haven't been checked against measurements. The charge in mid-gap is 0 in r²SCAN, −1 in HSE06, 0 in rev-vdW-DF2. HSE06's value rests on elemental Rh, and a hybrid is poorly suited to a metal with partly filled d bands.", "r²SCAN": {"program": "VASP, shifted towards our DFT code", "charge": 0, "energy_eV": 1.57}, "HSE06": {"program": "our DFT code", "charge": -1, "energy_eV": 1.37, "by_charge_with_fermi_level_at_valence_band_top_eV": {"+1": 1.01, "0": 1.42, "−1": 2.5, "−2": 4.24}}, "rev-vdW-DF2": {"program": "VASP, shifted towards our DFT code", "charge": 0, "energy_eV": 1.43}, "agreement": {"on_the_sign": "they agree", "spread_eV": 0.2, "spread_as_percent_of_the_mean_size": 14}}, "explaining_quantities": {"about": "These are for the first supercell, and the charges that came out stable, except those whose energy is only an estimate. Each functional relaxes from the last one's structure, and stops once it's predicted to gain under 8 meV more (16 in r²SCAN, after its first step), so distances may be a few hundredths of an Å off its own minimum, or still the last one's. One k-point can split bonds that should be equal, by as much as 6% for a soft centre in a narrow gap, and so a splitting of that size doesn't show a real distortion. A guest's move off its site may be false too. Orbitals are Kohn–Sham ones at the supercell's one k-point, which misses the band edges, and count from that functional's own valence-band top with no correction for the cell's charge, so they aren't transition levels. The nearest atoms needn't all be bonded.", "host_band_edges_on_r²SCAN's_structure_with_the_mean_potentials_aligned": {"r²SCAN": {"valence_band_top_eV": 0.0, "conduction_band_bottom_eV": 1.85}, "HSE06": {"valence_band_top_eV": -0.25, "conduction_band_bottom_eV": 2.01}}, "host_static_permittivity_in_r²SCAN_principal_values": [11.4, 11.4, 11.4], "r²SCAN": {"moments_and_shares": "within VASP's atomic spheres", "nearest_atoms_of_the_replaced_atom_Å": {"P": [2.36, 2.36, 2.36, 2.36]}, "by_charge": {"+2": {"nearest_atoms_Å": {"P": [2.29, 2.29, 2.3, 2.3]}, "guest_off_its_site_Å": 0.08, "largest_move_of_a_host_atom_Å": 0.13, "the_cell's_moment_μB": 0, "highest_filled_orbital": {"eV": -0.36, "percent_on_the_guest": 8}, "lowest_empty_orbital": {"eV": 0.21, "percent_on_the_guest": 46}}, "+1": {"nearest_atoms_Å": {"P": [2.29, 2.3, 2.3, 2.31]}, "guest_off_its_site_Å": 0.03, "largest_move_of_a_host_atom_Å": 0.1, "the_cell's_moment_μB": 1, "moment_on_the_guest_μB": 0.4, "highest_filled_orbital": {"eV": -0.07, "percent_on_the_guest": 42}, "lowest_empty_orbital": {"eV": 0.51, "percent_on_the_guest": 51}}, "0": {"nearest_atoms_Å": {"P": [2.27, 2.29, 2.3, 2.3]}, "guest_off_its_site_Å": 0.21, "largest_move_of_a_host_atom_Å": 0.2, "the_cell's_moment_μB": 0, "highest_filled_orbital": {"eV": 0.14, "percent_on_the_guest": 47}, "lowest_empty_orbital": {"eV": 1.03, "percent_on_the_guest": 48}}, "-1": {"nearest_atoms_Å": {"P": [2.32, 2.32, 2.32, 2.32]}, "guest_off_its_site_Å": 0.03, "largest_move_of_a_host_atom_Å": 0.06, "the_cell's_moment_μB": 3, "moment_on_the_guest_μB": 1.27, "highest_filled_orbital": {"eV": 0.81, "percent_on_the_guest": 41}, "lowest_empty_orbital": {"eV": 1.15, "percent_on_the_guest": 59}}, "-2": {"is_settled": false, "nearest_atoms_Å": {"P": [2.28, 2.29, 2.31, 2.31]}, "guest_off_its_site_Å": 0.17, "largest_move_of_a_host_atom_Å": 0.15, "the_cell's_moment_μB": 2, "moment_on_the_guest_μB": 0.87, "highest_filled_orbital": {"eV": 1.13, "percent_on_the_guest": 46}, "lowest_empty_orbital": {"eV": 1.7, "percent_on_the_guest": 54}}}}, "HSE06": {"moments_and_shares": "Hirshfeld's and Voronoi's, in our DFT code", "nearest_atoms_of_the_replaced_atom_Å": {"P": [2.36, 2.36, 2.36, 2.36]}, "by_charge": {"+1": {"no_atom_moved_in_this_functional": true, "nearest_atoms_Å": {"P": [2.29, 2.29, 2.29, 2.3]}, "guest_off_its_site_Å": 0.03, "largest_move_of_a_host_atom_Å": 0.1, "the_cell's_moment_μB": 1, "moment_on_the_guest_μB": 0.43, "highest_filled_orbital": {"eV": -0.23, "percent_on_the_guest": 23}, "lowest_empty_orbital": {"eV": 0.93, "percent_on_the_guest": 34}}, "0": {"nearest_atoms_Å": {"P": [2.26, 2.28, 2.29, 2.29]}, "guest_off_its_site_Å": 0.25, "largest_move_of_a_host_atom_Å": 0.23, "the_cell's_moment_μB": 0, "highest_filled_orbital": {"eV": -0.12, "percent_on_the_guest": 25}, "lowest_empty_orbital": {"eV": 1.5, "percent_on_the_guest": 32}}, "-1": {"nearest_atoms_Å": {"P": [2.32, 2.32, 2.32, 2.32]}, "guest_off_its_site_Å": 0.03, "largest_move_of_a_host_atom_Å": 0.06, "the_cell's_moment_μB": 3, "moment_on_the_guest_μB": 1.45, "highest_filled_orbital": {"eV": 0.66, "percent_on_the_guest": 24}, "lowest_empty_orbital": {"eV": 1.75, "percent_on_the_guest": 40}}, "-2": {"nearest_atoms_Å": {"P": [2.27, 2.28, 2.31, 2.31]}, "guest_off_its_site_Å": 0.19, "largest_move_of_a_host_atom_Å": 0.17, "the_cell's_moment_μB": 2, "moment_on_the_guest_μB": 1.0, "highest_filled_orbital": {"eV": 0.98, "percent_on_the_guest": 29}, "lowest_empty_orbital": {"eV": 2.25, "percent_on_the_guest": 34}}}}, "DD-RSH-CAM": {"moments_and_shares": "Hirshfeld's and Voronoi's, in our DFT code", "nearest_atoms_of_the_replaced_atom_Å": {"P": [2.36, 2.36, 2.36, 2.36]}, "by_charge": {"+2": {"nearest_atoms_Å": {"P": [2.26, 2.26, 2.27, 2.27]}, "guest_off_its_site_Å": 0.09, "largest_move_of_a_host_atom_Å": 0.17, "the_cell's_moment_μB": 0, "highest_filled_orbital": {"eV": -0.39, "percent_on_the_guest": 4}, "lowest_empty_orbital": {"eV": 0.79, "percent_on_the_guest": 29}}, "+1": {"nearest_atoms_Å": {"P": [2.27, 2.27, 2.28, 2.29]}, "guest_off_its_site_Å": 0.03, "largest_move_of_a_host_atom_Å": 0.12, "the_cell's_moment_μB": 1, "moment_on_the_guest_μB": 0.48, "highest_filled_orbital": {"eV": -0.25, "percent_on_the_guest": 20}, "lowest_empty_orbital": {"eV": 1.12, "percent_on_the_guest": 33}}, "0": {"nearest_atoms_Å": {"P": [2.25, 2.27, 2.28, 2.28]}, "guest_off_its_site_Å": 0.25, "largest_move_of_a_host_atom_Å": 0.23, "the_cell's_moment_μB": 0, "highest_filled_orbital": {"eV": -0.12, "percent_on_the_guest": 23}, "lowest_empty_orbital": {"eV": 1.67, "percent_on_the_guest": 31}}, "-1": {"nearest_atoms_Å": {"P": [2.33, 2.33, 2.33, 2.33]}, "guest_off_its_site_Å": 0.04, "largest_move_of_a_host_atom_Å": 0.06, "the_cell's_moment_μB": 3, "moment_on_the_guest_μB": 1.59, "highest_filled_orbital": {"eV": 0.58, "percent_on_the_guest": 20}, "lowest_empty_orbital": {"eV": 2.01, "percent_on_the_guest": 39}}, "-2": {"nearest_atoms_Å": {"P": [2.27, 2.28, 2.31, 2.31]}, "guest_off_its_site_Å": 0.21, "largest_move_of_a_host_atom_Å": 0.17, "the_cell's_moment_μB": 2, "moment_on_the_guest_μB": 1.11, "highest_filled_orbital": {"eV": 0.91, "percent_on_the_guest": 25}, "lowest_empty_orbital": {"eV": 2.5, "percent_on_the_guest": 31}}}}}, "structure": {"host": {"relaxed_in": "r²SCAN", "relaxed_by": "our DFT code", "cell": {"a": 5.452}, "sites": [["Ga", "4a", 0, 0, 0], ["P", "4c", 0.25, 0.25, 0.25]], "starting_structure": "a measured one from the Crystallography Open Database"}, "defect_in_r²SCAN": {"supercell_vectors_Å": [[-8.178, 0.0, 8.178], [0.0, 8.178, 8.178], [-8.178, 8.178, 0.0]], "the_16_nearest_atoms_from_the_guest_by_charge_Å": {"+2": [["P", -1.29, 1.38, -1.29], ["P", 1.28, 1.39, 1.28], ["P", 1.35, -1.26, -1.36], ["P", -1.37, -1.26, 1.35], ["Ga", 2.75, -2.66, 0.04], ["Ga", 0.03, -2.66, 2.74], ["Ga", -0.05, -2.66, -2.76], ["Ga", -2.76, -2.66, -0.05], ["Ga", 2.72, 0.06, 2.72], ["Ga", -2.73, 0.06, -2.73], ["Ga", 2.75, 0.14, -2.76], ["Ga", -2.76, 0.14, 2.75], ["Ga", -0.06, 2.82, 2.72], ["Ga", 0.05, 2.81, -2.73], ["Ga", 2.72, 2.82, -0.07], ["Ga", -2.73, 2.81, 0.05]], "+1": [["P", 1.37, 1.24, 1.37], ["P", 1.32, -1.34, -1.32], ["P", -1.31, -1.34, 1.32], ["P", -1.37, 1.25, -1.37], ["Ga", 2.73, 2.69, -0.03], ["Ga", -0.02, 2.69, 2.73], ["Ga", -2.73, 2.69, 0.01], ["Ga", 0.01, 2.69, -2.74], ["Ga", -2.73, 0.02, 2.73], ["Ga", 2.73, 0.02, -2.74], ["Ga", -2.73, -2.74, -0.04], ["Ga", 2.73, -2.74, 0.03], ["Ga", -0.03, -2.74, -2.73], ["Ga", 0.03, -2.74, 2.73], ["Ga", 2.76, -0.05, 2.76], ["Ga", -2.76, -0.04, -2.76]], "0": [["P", 1.44, 0.99, 1.45], ["P", -1.45, 1.02, -1.45], ["P", 1.27, -1.45, -1.26], ["P", -1.26, -1.45, 1.27], ["Ga", 2.73, 2.47, 0.03], ["Ga", 0.04, 2.47, 2.74], ["Ga", -2.74, 2.48, -0.04], ["Ga", -0.04, 2.48, -2.74], ["Ga", 2.7, -0.16, -2.71], ["Ga", -2.71, -0.16, 2.71], ["Ga", -2.7, -2.87, -0.01], ["Ga", -0.01, -2.87, -2.7], ["Ga", 2.7, -2.88, 0.01], ["Ga", 0.01, -2.88, 2.71], ["Ga", -2.8, -0.24, -2.8], ["Ga", 2.81, -0.25, 2.81]], "-1": [["P", -1.33, 1.35, -1.33], ["P", 1.33, 1.36, 1.33], ["P", 1.35, -1.32, -1.35], ["P", -1.35, -1.32, 1.35], ["Ga", -0.03, -2.69, 2.71], ["Ga", 2.71, -2.69, -0.02], ["Ga", -2.72, -2.68, 0.02], ["Ga", 0.02, -2.69, -2.72], ["Ga", 2.7, 0.06, 2.71], ["Ga", -2.71, 0.06, -2.71], ["Ga", 2.71, 0.02, -2.72], ["Ga", -2.72, 0.01, 2.71], ["Ga", 0.01, 2.73, 2.71], ["Ga", -0.02, 2.73, -2.71], ["Ga", 2.7, 2.73, 0.02], ["Ga", -2.71, 2.73, -0.02]], "-2, not settled": [["P", 1.4, 1.12, 1.41], ["P", -1.4, 1.13, -1.41], ["P", -1.27, -1.44, 1.29], ["P", 1.29, -1.44, -1.28], ["Ga", -2.72, 2.52, -0.05], ["Ga", -0.05, 2.52, -2.72], ["Ga", 0.06, 2.51, 2.72], ["Ga", 2.72, 2.51, 0.06], ["Ga", -2.69, -0.19, 2.7], ["Ga", 2.7, -0.19, -2.69], ["Ga", -2.74, -0.15, -2.74], ["Ga", 2.75, -0.15, 2.75], ["Ga", -2.68, -2.84, 0.04], ["Ga", 0.05, -2.84, -2.68], ["Ga", 2.69, -2.84, -0.04], ["Ga", -0.04, -2.84, 2.7]]}}}, "notes": {"on all the methods": ["Charges from +2 to −4 were calculated, in a supercell of 54 atoms whose images lie 11.6 Å apart. There, at one mean-value k-point, away from Γ, VASP relaxed 48 defect structures with PBEsol, and then, with r²SCAN, the best at each charge that the defect held. A relaxation stops, often at its first step in the second functional, once it is predicted to gain under 4 meV more in the first or 8 meV in the second (16 after its first step), and that gain is counted. One that runs out of steps may have up to 50 meV left. The size correction (after Kumagai and Oba) uses a static permittivity of 11.4. Of the structures in PBEsol, 24 began from random distortions, at charges of +2, +1, 0, −1, −2 and −3. Where PBEsol left other forms near the best there, the lowest few were relaxed in r²SCAN too. That stage found no clearly lower state that is counted. After all that, one more structure was supplied, since other runs of ours suggested a lower state or a further stable charge. At −1 there was one from a separate search of ours for the same defect, in r²SCAN and HSE06, whose moves of the atoms were copied from a wider supercell. That one was relaxed in r²SCAN in the first supercell and, if it was sound there, in the larger one, which decides. That lowered r²SCAN's own state by 0.09 eV at −1. No such find was supplied at other charges, whose changes in the larger supercell stay as they were.", "An electron that might trap itself beside it wasn't sought.", "Only the nearest neighbours are listed, so longer bonds may be left out.", "Every value leaves out spin–orbit coupling, which in r²SCAN narrows the host's gap by 0.03 eV (1%).", "The host was relaxed with its symmetry kept. On a coarser k-mesh that both codes took, VASP's gap with the supercell's PAW files differs from our DFT code's in HSE06 by +0.000 eV (+0.0%), and in DD-RSH-CAM by +0.011 eV (+0.5%).", "DD-RSH-CAM's share of exact exchange comes from the electronic permittivity in r²SCAN, and wasn't made self-consistent. Fitted to the screening in the random-phase approximation on r²SCAN's bands, its inverse range is 1.25 Å⁻¹.", "The search can still miss a lower structure. In 91 settled defects of a random sample, twelve further random starting structures at each charge that they held lowered the least energy at some Fermi level by over 0.1 eV in 11, in r²SCAN's first supercell. The median of those falls was 0.4 eV (17% of the gap), and the largest 1.9 eV. Counting unstable charges too, 27 of 424 states fell by over 0.1 eV. This record's values include no such further random structures.", "To scale any error here, 0.1 eV is 4.4% of this crystal's gap in HSE06. The tests and other runs of ours that the methods' notes cite mostly used earlier builds of the programs."], "on r²SCAN": ["Aligned by the mean electrostatic potential, HSE06's valence-band top lies 0.25 eV below r²SCAN's, and its conduction-band bottom 0.16 eV above r²SCAN's, whose gap is 1.85 eV with the supercell's settings. Unless it is said below, a deep level stays put while those edges move, so its depth changes by that edge's shift.", "With r²SCAN, VASP also relaxed the states that are stable or nearly so in a larger supercell, of 128 atoms whose images lie 15.4 Å apart, and corrected them likewise. That changed their energies by −0.06 eV at +2, +0.10 eV at +1, +0.10 eV at +1 with the hole trapped, +0.22 eV at 0, −0.01 eV at −1, +0.08 eV at −2 and +0.10 eV at −3. The results include those changes, while the structures and the relaxation that follows a capture are the first cell's. Any other charge takes the change of the nearest one that was repeated without a trapped carrier. Counting from the valence-band top, the first cell alone gave (+1/0) at 0.41 eV; (0/−1) at 1.42 eV; (−1/−2) at 1.66 eV. A still larger cell might move (+2/+1), (+1/0), (0/−1) and the formation energy by up to as much again, either way.", "At a charge of 0, it has 4 P at 2.27 to 2.30 Å, where Ga had 4 P at 2.36 Å. At a charge of −1, with three unpaired electrons and 61% of the atoms' spin on one Rh, it has 4 P at 2.32 Å, where Ga had 4 P at 2.36 Å. At a charge of +1, with one unpaired electron and 57% of the atoms' spin on one Rh, it has 4 P at 2.30 Å, where Ga had 4 P at 2.36 Å. At a charge of +2, it has 4 P at 2.29 Å, where Ga had 4 P at 2.36 Å. At a charge of −2, with two unpaired electrons and 64% of the atoms' spin on one Rh, it has 4 P at 2.28 to 2.31 Å, where Ga had 4 P at 2.36 Å.", "At a charge of +1 the defect can capture an electron from the conduction-band bottom, which frees 1.73 eV. The atoms then move, by 3.0 amu^½ Å in mass-weighted distance, and give 0.30 eV to phonons, so the emission peaks at 1.43 eV. Of that relaxation, 0.03 eV is the correction for the cell's size, mostly for the ions' polarisation beyond it. The motion and its forces are only those within the cell. By the forces that set off that motion, the phonons' mean energy is 27 meV, and so the Huang–Rhys factor is 11. That makes the band 0.21 eV wide at half its height in the cold, and 0.30 eV at 300 K. The two states' parabolas cross 1.7 eV up, which is the classical barrier to capture without light. Any error in HSE06's gap passes into these energies. Stiff modes rule the phonons' mean energy, so the Huang–Rhys factor is a lower bound. This isn't the light of a transition within Rh's own d or f shells, which wasn't calculated. In our tests of an earlier version of this method in GaN, emission peaks were 0.15 to 0.9 eV too low, or 4 to 26% of its gap.", "Where Rh has a partly filled d or f shell, its levels are less sure, since r²SCAN misplaces such a shell. The spin isn't settled, since in the first supercell, with no unpaired electrons the charge of −2 lies only about 0.08 eV higher than with two. That near the valence-band top, and at so high a charge, (+2/+1) may not lie in the gap at all, given the error of the correction for the cell's size.", "With the Fermi level at the valence-band top, the formation energy is 10.63 eV at a charge of −4. By these runs that charge is never stable, and in a larger cell the defect may not keep it.", "The level (+2/+1) lies inside r²SCAN's own valence band, and would leave the gap if it moved with that edge to HSE06's.", "The chemical potentials rest on energies at 0 K in r²SCAN, by our DFT code, of the elements, the host and any competing phases, each relaxed within its symmetry and searched for lower magnetic states in small cells. Those phases were picked from lists of known and predicted crystals by earlier calculations and learned potentials' estimates, so one may have been missed. Unmeasured cells that seem to be only the host with a little of the guest weren't counted."], "on HSE06": ["Our DFT code then relaxed the perfect cell and twelve of the defect's structures in HSE06, on the same lattice. The perfect cell's atoms hardly moved. The valence-band top is the perfect cell's highest level, moved by HSE06's step from its k-point to the true top, and the gap of 2.3 eV is HSE06's by our DFT code.", "At each structure's end our DFT code searched for a lower electronic state, with the net spin free. The atoms were held in that search, so it can miss a state that is lower only once they have moved. For the states that count it found none more than 0.03 eV lower.", "Last, this hybrid relaxed the defect straight from each supplied structure. At −1 that gave the state that counts, whose gain on relaxing is from there.", "With r²SCAN, VASP also relaxed the states that are stable or nearly so in a larger supercell, of 128 atoms whose images lie 15.4 Å apart, and corrected them likewise. That changed their energies by −0.06 eV at +2, +0.10 eV at +1, +0.22 eV at 0, −0.01 eV at −1, +0.08 eV at −2 and +0.10 eV at −3. HSE06 wasn't run in that cell, and its energies at those charges are given the same changes. A still larger cell might move a level by up to as much again, either way. Any other charge takes the change of the nearest one that was repeated without a trapped carrier. Where its own hole is spread and not trapped, that state takes the change of the one without it.", "Counting from the valence-band top, the study from r²SCAN's energies, in the same gap, has (+2/+1) at 0.07 eV; (+1/0) at 0.53 eV; (0/−1) at 1.18 eV; (−1/−2) at 1.75 eV.", "At a charge of 0, it has 4 P at 2.26 to 2.29 Å, where Ga had 4 P at 2.36 Å. At a charge of +1, with one unpaired electron and 43% of the atoms' spin on one Rh, it has 4 P at 2.29 Å, where Ga had 4 P at 2.36 Å. At a charge of −1, with three unpaired electrons and 48% of the atoms' spin on one Rh, it has 4 P at 2.32 Å, where Ga had 4 P at 2.36 Å. At a charge of −2, with two unpaired electrons and 50% of the atoms' spin on one Rh, it has 4 P at 2.27 to 2.31 Å, where Ga had 4 P at 2.36 Å.", "The defect's own relaxation in HSE06 gained 0.01 eV at +2, 0.00 eV at +1, 0.01 eV at 0, 0.02 eV at −1, 0.01 eV at −2, 0.01 eV at −3 and 0.02 eV at −4.", "Of that relaxation, 0.03 eV is the correction for the cell's size, mostly for the ions' polarisation beyond it. The motion and its forces are only those within the cell. By the forces that set off that motion, the phonons' mean energy is 28 meV, and so the Huang–Rhys factor is 13. That makes the band 0.23 eV wide at half its height in the cold, and 0.33 eV at 300 K. The two states' parabolas cross 1.4 eV up, which is the classical barrier to capture without light. Any error in HSE06's gap passes into these energies. Stiff modes rule the phonons' mean energy, so the Huang–Rhys factor is a lower bound. This isn't the light of a transition within Rh's own d or f shells, which wasn't calculated. This hybrid's light, as it's calculated here, wasn't checked against measurement.", "Where Rh has a partly filled d or f shell, its levels are less sure, since its starting structures and spins come mostly from semilocal functionals, and a hybrid too can misplace such a shell."], "on DD-RSH-CAM": ["Our DFT code then relaxed the perfect cell and twelve of the defect's structures in DD-RSH-CAM, on the same lattice. The perfect cell's atoms hardly moved. The valence-band top is the perfect cell's highest level, moved by DD-RSH-CAM's step from its k-point to the true top, and the gap of 2.3 eV is DD-RSH-CAM's by our DFT code. DD-RSH-CAM's share of exact exchange falls from 100% at short range to 11% at long range, which is the inverse of the crystal's electronic permittivity, and is half way between at 0.4 Å.", "At each structure's end our DFT code searched for a lower electronic state, with the net spin free. The atoms were held in that search, so it can miss a state that is lower only once they have moved. For the states that count it found none more than 0.03 eV lower.", "Last, this hybrid relaxed the defect straight from each supplied structure. At −1 that gave the state that counts, whose gain on relaxing is from there.", "With r²SCAN, VASP also relaxed the states that are stable or nearly so in a larger supercell, of 128 atoms whose images lie 15.4 Å apart, and corrected them likewise. That changed their energies by −0.06 eV at +2, +0.10 eV at +1, +0.22 eV at 0, −0.01 eV at −1, +0.08 eV at −2 and +0.10 eV at −3. DD-RSH-CAM wasn't run in that cell, and its energies at those charges are given the same changes. A still larger cell might move a level by up to as much again, either way. Any other charge takes the change of the nearest one that was repeated without a trapped carrier. Where its own hole is spread and not trapped, that state takes the change of the one without it.", "As the Fermi level rises through the gap, the defect's charge goes from +2 to +1, then 0, then −1, then −2. (+2/+1) lies 0.02 eV above the valence-band top and 2.30 eV below the conduction-band bottom. (+1/0) lies 0.47 eV above the valence-band top and 1.85 eV below the conduction-band bottom. (0/−1) lies 1.04 eV above the valence-band top and 1.27 eV below the conduction-band bottom. (−1/−2) lies 1.87 eV above the valence-band top and 0.44 eV below the conduction-band bottom.", "Counting from the valence-band top, the study from r²SCAN's energies, in HSE06's gap of 2.3 eV, has (+2/+1) at 0.07 eV; (+1/0) at 0.53 eV; (0/−1) at 1.18 eV; (−1/−2) at 1.75 eV. That puts (+2/+1) 2.19 eV, (+1/0) 1.73 eV, (0/−1) 1.08 eV and (−1/−2) 0.51 eV below HSE06's conduction-band bottom.", "At a charge of 0, it has 4 P at 2.25 to 2.28 Å, where Ga had 4 P at 2.36 Å. At a charge of +1, with one unpaired electron and 47% of the atoms' spin on one Rh, it has 4 P at 2.28 Å, where Ga had 4 P at 2.36 Å. At a charge of −1, with three unpaired electrons and 53% of the atoms' spin on one Rh, it has 4 P at 2.33 Å, where Ga had 4 P at 2.36 Å. At a charge of +2, it has 4 P at 2.26 Å, where Ga had 4 P at 2.36 Å. At a charge of −2, with two unpaired electrons and 55% of the atoms' spin on one Rh, it has 4 P at 2.27 to 2.31 Å, where Ga had 4 P at 2.36 Å.", "The defect's own relaxation in DD-RSH-CAM gained 0.02 eV at +2, 0.01 eV at +1, 0.02 eV at 0, 0.02 eV at −1, 0.01 eV at −2, 0.02 eV at −3 and 0.03 eV at −4.", "At a charge of +1 the defect can capture an electron from the conduction-band bottom, which frees 1.85 eV. The atoms then move, by 3.6 amu^½ Å in mass-weighted distance, and give 0.33 eV to phonons, so the emission peaks at 1.52 eV. Of that relaxation, 0.03 eV is the correction for the cell's size, mostly for the ions' polarisation beyond it. The motion and its forces are only those within the cell. By the forces that set off that motion, the phonons' mean energy is 26 meV, and so the Huang–Rhys factor is 13. That makes the band 0.22 eV wide at half its height in the cold, and 0.32 eV at 300 K. The two states' parabolas cross 1.8 eV up, which is the classical barrier to capture without light. Any error in DD-RSH-CAM's gap passes into these energies. Stiff modes rule the phonons' mean energy, so the Huang–Rhys factor is a lower bound. This isn't the light of a transition within Rh's own d or f shells, which wasn't calculated. This hybrid's light, as it's calculated here, wasn't checked against measurement.", "Where Rh has a partly filled d or f shell, its levels are less sure, since its starting structures and spins come mostly from semilocal functionals, and a hybrid too can misplace such a shell. That near the valence-band top, and at so high a charge, (+2/+1) may not lie in the gap at all, given the error of the correction for the cell's size."]}, "run_times": ["HSE06 single point, with a search for lower states, in our DFT code (54 atoms): 12 s on one H200.", "HSE06 relaxation, with a search for lower states, in our DFT code (54 atoms): 13 s on one H200.", "HSE06 band edges of the host in our DFT code (2 atoms): 6 s on 16 vCPUs (AMD EPYC).", "HSE06 relaxation, with a search for lower states, in our DFT code, 11 runs (54 atoms): 281 to 1,235 s each on 8 vCPUs (AMD EPYC, Intel Xeon).", "DD-RSH-CAM single point, with a search for lower states, in our DFT code (54 atoms): 22 s on one H200.", "DD-RSH-CAM relaxation, with a search for lower states, in our DFT code (54 atoms): 11 s on one H200.", "DD-RSH-CAM band edges of the host in our DFT code (2 atoms): 7 s on 16 vCPUs (AMD EPYC).", "DD-RSH-CAM relaxation, with a search for lower states, in our DFT code, 11 runs (54 atoms): 301 to 2,005 s each on 8 vCPUs (AMD EPYC, Intel Xeon).", "HSE06 relaxation, with a search for lower states, in our DFT code (54 atoms): 26 s on one H100.", "HSE06 single point, with a search for lower states, in our DFT code (54 atoms): 13 s on one H100.", "DD-RSH-CAM relaxation, with a search for lower states, in our DFT code (54 atoms): 33 s on one H100.", "DD-RSH-CAM single point, with a search for lower states, in our DFT code (54 atoms): 15 s on one H100.", "HSE06 single point of a reference in our DFT code, 2 runs (1 to 4 atoms): 16 to 24 s each on 8 vCPUs (AMD EPYC).", "r²SCAN single point, with a search for lower states, in our DFT code, 6 runs (54 atoms): 56 to 211 s each on 8 vCPUs (AMD EPYC, Intel Xeon).", "r²SCAN single point of a reference in our DFT code, 2 runs (1 to 4 atoms): 4 to 5 s each on 8 vCPUs (AMD EPYC).", "G₀W₀ of the host in our DFT code (2 atoms): 72 s on 16 vCPUs (Intel Xeon).", "G₀W₀ of a doped supercell in our DFT code, 2 runs (54 atoms): 63 to 68 s each on 16 vCPUs (AMD EPYC)."]}